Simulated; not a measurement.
{"formula": "K2FeS2F", "space_group": "P-3m1", "property": "electric field gradients and quadrupole couplings", "method": {"name": "r²SCAN", "program": "dft", "known_error": "In our tests on 74 crystals, none a known magnet or with a U, 83 quadrupole couplings lay typically 10% from the measured ones, but small ones can be far off, and in four salts with nearly degenerate d orbitals Fe's Mössbauer splittings were mostly 1.6 to 3 times too large."}, "notes": ["The gradients are for atoms at rest. Vzz is the tensor's principal value of largest size. A coupling is the size of eQVzz/h, for the isotope's tabulated quadrupole moment Q (Stone, IAEA, INDC(NDS)-0833, 2021). A site's number counts its element's sites in the structure's order.", "The gradients are those of the magnetic state, whose order, uneven filling of the orbitals or slight distortion can give a site a gradient or an asymmetry that the structure's symmetry forbids. Where it makes a site's atoms differ, the largest is given. An NQR line leaves out the hyperfine field of that order, which would split it.", "The remaining notes are on the crystal's structure and ground state.", "r²SCAN can choose the wrong magnetic order, or give one to a crystal that really has none."], "caution": "The crystal's structure or ground state is in some doubt; see the notes after the results.", "values": {"sites": {"K1": {"Vzz_1e21_V_per_m2": -0.53, "asymmetry": 0.32, "Vzz_axis": "at 46° to its shortest bond (to F)", "isotope": "39K", "quadrupole_coupling_size_MHz": 0.772, "highest_NQR_line_MHz": 0.392}, "K2": {"Vzz_1e21_V_per_m2": -3.28, "asymmetry": 0.09, "Vzz_axis": "along c", "isotope": "39K", "quadrupole_coupling_size_MHz": 4.78, "highest_NQR_line_MHz": 2.39}, "K3": {"Vzz_1e21_V_per_m2": -1.89, "asymmetry": 0.12, "Vzz_axis": "along c", "isotope": "39K", "quadrupole_coupling_size_MHz": 2.75, "highest_NQR_line_MHz": 1.38}, "Fe": {"Vzz_1e21_V_per_m2": 0.66, "asymmetry": 0.58}, "S1": {"Vzz_1e21_V_per_m2": -2.46, "asymmetry": 0.48, "isotope": "33S", "quadrupole_coupling_size_MHz": 4.13, "highest_NQR_line_MHz": 2.14}, "S2": {"Vzz_1e21_V_per_m2": -2.44, "asymmetry": 0.48, "isotope": "33S", "quadrupole_coupling_size_MHz": 4.1, "highest_NQR_line_MHz": 2.13}, "F": {"Vzz_1e21_V_per_m2": 0.087, "asymmetry": 0.77}}}, "structure": {"cell": {"a": 3.699, "c": 20.514}, "sites": [["K", "1a", 0, 0, 0], ["K", "1b", 0, 0, 0.5], ["K", "2d", "1/3", "2/3", 0.1525], ["Fe", "2d", "1/3", "2/3", 0.6737], ["S", "2c", 0, 0, 0.2633], ["S", "2d", "1/3", "2/3", 0.3893], ["F", "2d", "1/3", "2/3", 0.9238]], "relaxed_in": "r²SCAN", "starting_structure": "a calculated one, made by putting other elements into a structure from the Materials Project or the Crystallography Open Database and relaxing it with the learned potential PET-OMat"}, "ground_state": {"method": "r²SCAN", "program": "dft", "energy_above_hull_meV_per_atom": 147, "magnetic_order": "antiferromagnetic"}, "notes_on_the_results": {"notes": ["The remaining notes are on the crystal's structure and ground state.", "In its magnetic order, a distortion strains the crystal by up to 0.6% and shifts atoms by up to 0.03 Å, which is averaged out in the structure that is given.", "Without a U, the gap in r²SCAN of a compound with moments on an open d shell can be several times too narrow."]}, "run_times": {"this_property": ["r²SCAN single point with electric field gradients (48 atoms, 40 k-points, spin-polarised): 29 s on 16 vCPUs (AMD EPYC)."]}}